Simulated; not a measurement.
{"formula": "SrSn3S4", "space_group": "Pm", "property": "point defect", "of": {"defect": "In on Sn's site", "site": ["Sn", "1b", 0.7185, 0.5, 0.2417]}, "method": {"name": "HSE06 supercell at one k-point, with the atoms held where r²SCAN+rVV10 left them after a search in PBEsol, and corrected for its size", "program": "VASP 6.6.1, with our DFT code for the band gap and the permittivities, our DFT code for the step to the valence-band top, and pydefect 0.10.1 for the correction", "known_error": "Twenty donors' levels were 0.13 eV from measured ones on average, but the eight deeper than 0.1 eV were 0.3 off and the worst 1.2. Any check of this hybrid's levels against measurement, here or in the notes, used r²SCAN's step from the supercell's highest filled level to the valence-band top. None was repeated with the hybrid's own step, which is used here. That step is calculated in our DFT code, and is taken to be the same in VASP."}, "notes": ["Only the nearest neighbours are listed, so longer bonds may be left out."], "caution": "Some of these results are doubtful; see the notes after them.", "values": {"host_band_gap_eV": 1.08, "stable_charges": [1, -1], "further_charges_may_be_stable": true, "transition_levels": [{"charges": "+1/-1", "above_valence_band_eV": 0.15, "below_conduction_band_eV": 0.93}]}, "structure": {"cell": {"a": 4.332, "b": 4.044, "c": 11.374, "beta": 92.04}, "sites": [["Sr", "1a", 0, 0, 0], ["Sn", "1a", 0.2075, 0, 0.5103], ["Sn", "1b", 0.5227, 0.5, 0.7302], ["Sn", "1b", 0.7185, 0.5, 0.2417], ["S", "1a", 0.3308, 0, 0.2518], ["S", "1a", 0.9171, 0, 0.7372], ["S", "1b", 0.4901, 0.5, 0.956], ["S", "1b", 0.8238, 0.5, 0.4628]], "relaxed_in": "r²SCAN+rVV10", "starting_structure": "a calculated one from the Open Quantum Materials Database"}, "ground_state": {"method": "r²SCAN+rVV10", "program": "our DFT code", "energy_above_hull_meV_per_atom": 32, "magnetic_order": "none"}, "notes_on_the_results": {"notes": ["Charges from +1 to −1 were calculated, in a supercell of 48 atoms whose images lie 9.6 Å apart. There, at one mean-value k-point, away from Γ, VASP relaxed eleven defect structures with PBEsol, and then, with r²SCAN+rVV10, the best at each charge that the defect held. A relaxation stops, often at its first step in the second functional, once it is predicted to gain under 4 meV more in the first or 8 meV in the second, and that gain is counted. One that runs out of steps may have up to 50 meV left. The size correction (after Kumagai and Oba) uses a static permittivity of 20 to 37 by axis. Of three sites it is on the one that is lowest at a charge of −1, by 0.05 and 0.10 eV in PBEsol. Its other charges were started only there, and on another site its levels may differ.", "VASP then ran HSE06 on three of the defect's structures and on the perfect cell, with the atoms held. Those are the states that were stable in r²SCAN or might become so, and the hybrid hasn't tested any other charge. The valence-band top is the perfect cell's highest level, moved by HSE06's own step from its k-point to the true top, and the gap of 1.1 eV is HSE06's by our DFT code. These values leave out spin–orbit coupling, which narrows the ground state's gap by 0.05 eV. The step from the perfect cell's highest filled level to the valence-band top is 0.49 eV, by two HSE06 runs in our DFT code on r²SCAN+rVV10's structures: the perfect supercell at its one k-point, and the crystal's own cell on a k-mesh. Having only one k-point shifts that level, usually downwards through the exact exchange, and counting the step from it cancels that error.", "As the Fermi level rises through the gap, the defect's charge goes from +1 to −1. (+1/−1) lies 0.15 eV above the valence-band top and 0.93 eV below the conduction-band bottom. It takes more than one electron at once, but there the charge 0 lies 0.03 eV higher, so near that a negative U isn't shown.", "Counting from the valence-band top, the study from r²SCAN+rVV10's energies, in the same gap, has (+1/−1) at 0.10 eV.", "At a charge of −1, it has 3 S at 2.65 to 2.80 Å, where Sn had 3 S at 2.54 to 2.63 Å. At a charge of +1, it has 4 S at 2.51 to 2.77 Å, where Sn had 3 S at 2.54 to 2.63 Å.", "The remaining notes are on the crystal's structure and ground state.", "At its size, the gap in r²SCAN+rVV10 is typically 20 to 40% too narrow, by our tests, and can be under half the real one."]}, "run_times": {"this_property": ["Our DFT code, r²SCAN single point (8 atoms, 50 k-points): 10 s on 4 vCPUs (Intel Xeon Platinum 8259CL).", "Our DFT code, r²SCAN single point (8 atoms, 196 k-points): 3 s on one H100 GPU.", "Our DFT code, r²SCAN single point with band energies, 4 runs (8 atoms, 50 k-points): from 8 s (bands at 19 k-points) to 20 s (bands at 27 k-points) on 4 vCPUs, summing to 49 s.", "Our DFT code, r²SCAN single point with band energies (8 atoms, 50 k-points, bands at 41 k-points): 3 s on one H100 GPU.", "Our DFT code, HSE06 single point with band energies (8 atoms, 105 k-points, bands at 7 k-points): 3.3 min on 16 vCPUs (AMD EPYC).", "Our DFT code, r²SCAN single point with band energies (8 atoms, 96 k-points, bands at 4 k-points): 11 s on 4 vCPUs (AMD EPYC).", "Our DFT code, r²SCAN DFPT Γ-point phonons, permittivity and Born charges with their ground state (8 atoms, 120 k-points, 360-point k-mesh for the density and further k-points of its own for the field's response): 2.1 min on 16 vCPUs (AMD EPYC).", "pydefect, finite-size charge corrections, 12 runs: 2 to 3 s each on 4 vCPUs, summing to 28 s.", "Our DFT code, HSE06 single point of the perfect supercell for the step to the valence-band top (48 atoms, 1 k-point): 10 s on 16 vCPUs (Intel Xeon).", "Our DFT code, HSE06 single point with band edges for the step to the valence-band top (8 atoms, 108 k-points): 26 s on 16 vCPUs (Intel Xeon).", "Its runs, timed or not, include those on the perfect crystal, and the semilocal search for the defect's structures."]}}